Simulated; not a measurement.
{"formula": "LaEuGe2O7", "space_group": "C2", "property": "effective masses", "method": {"name": "r²SCAN without spin–orbit coupling or phonons, as the bare bands' conductivity masses, averaged over each edge's carriers at 300 K", "program": "The DFT code and BoltzTraP2 26.3.1"}, "notes": ["A carrier's mass is the harmonic mean over directions.", "The distance to the next band is the least at one k-point, among the states within 0.1 eV of the edge.", "A density-of-states mass is that of one band with both spins which would hold as many carriers.", "Spin–orbit coupling on its heavy atoms can change the masses markedly.", "The moments are held in their order, which a real crystal may have lost at 300 K. Another order, even of nearly the same energy, can halve or double a heavy mass.", "Coordinates of k are in the reciprocal axes of the conventional cell.", "The remaining notes are on the crystal's structure and ground state.", "r²SCAN puts Eu's filled 4f levels too high, which narrows the gap of a compound of divalent Eu or closes it, and its volume can be 5% too small. It also binds trivalent Eu too weakly, by about 0.6 eV for each Eu atom beyond its usual error, in our test against measurement.", "Beside the open 4f shell of trivalent Ce, Eu or Yb, the gap in r²SCAN usually opens at the 4f levels, and was 4 to 8 times too narrow in our tests on five oxides.", "r²SCAN can choose the wrong magnetic order, or give one to a crystal that really has none."], "caution": "Some of these results are doubtful; see the notes after them.", "structure": {"cell": {"a": 7.314, "b": 9.461, "c": 4.915, "beta": 101.25}, "sites": [["La", "2a", 0, 0, 0], ["Eu", "2a", 0, 0.3953, 0], ["Ge", "4c", 0.2193, 0.7089, 0.4162], ["O", "2b", 0, 0.7545, 0.5], ["O", "4c", 0.1174, 0.2015, 0.2746], ["O", "4c", 0.2197, 0.5538, 0.224], ["O", "4c", 0.2456, 0.3576, 0.7805]], "relaxed_in": "r²SCAN", "starting_structure": "a calculated one from the Alexandria database"}, "values": {"electron_mass_mₑ": 15, "electron_masses_by_direction_mₑ": {"at 24° from the normal to the ab plane": 9.8, "along b": 14, "at 7° from [10−1]": 30}, "electron_density_of_states_mass_mₑ": 9.2, "effective_density_of_conduction_states_at_300_K_per_cm3": 7e+20, "conduction_bottom_at": "zone-boundary point k = (0, 0, 0.5)", "distance_to_the_next_conduction_band_of_its_spin_eV": 3.66, "distance_to_the_conduction_bottom_of_the_other_spin_eV": 3.39, "hole_mass_mₑ": 15, "hole_masses_by_direction_mₑ": {"at 14° from the normal to the bc plane": 13, "along b": 16, "at 14° from c": 17}, "hole_density_of_states_mass_mₑ": 11, "effective_density_of_valence_states_at_300_K_per_cm3": 9.3e+20, "valence_top_at": "zone-boundary point k = (0, 1, 0.5)", "distance_to_the_next_valence_band_of_its_spin_eV": 0.0, "distance_to_the_valence_top_of_the_other_spin_eV": 0.58}, "ground_state": {"method": "r²SCAN", "program": "dft", "energy_above_hull_meV_per_atom": 33, "magnetic_order": "ferromagnetic", "kind_of_order_is_decided_in_this_method": false}, "notes_on_the_results": {"notes": ["The gap of these bands, 0.74 eV, is well under HSE06's, 3.75, so their edges may be other states than the real ones, or have other shapes.", "The remaining notes are on the crystal's structure and ground state.", "Its Eu has a moment of about 6 μB, which marks it as trivalent, or nearly so. The real trivalent ion has no moment in its ground state, since its orbital moment, which is left out here, cancels its spin. r²SCAN also puts its one empty majority-spin 4f level at or just above the Fermi level, which closes any real gap or makes it far too narrow.", "The magnetic order is undecided, since the lowest states are too close to rank with confidence."], "on_the_method": {"known_error": "We have no test on magnets or on bands as narrow as its electrons' and holes', whose masses depend strongly on the functional, and whose real carriers often hop as small polarons."}}, "run_times": {"this_property": ["r²SCAN single point with band energies, 6 runs (11 atoms, 250 k-points, spin-polarised): from 25 s (bands at 40 k-points) to 69 s (bands at 320 k-points) on 16 vCPUs (Intel Xeon), summing to 4.6 min.", "BoltzTraP2, band interpolation and Boltzmann transport (11 atoms, 5 bands, 398 irreducible k-points): 7 s on 4 vCPUs (Intel Xeon).", "Together these used 74 vCPU-minutes."]}}